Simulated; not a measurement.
{"formula": "CuAl2Cr3Se8", "space_group": "R3m", "property": "electric field gradients and quadrupole couplings", "method": {"name": "r²SCAN", "program": "dft", "known_error": "In our tests on 74 crystals, none a known magnet or with a U, 83 quadrupole couplings lay typically 10% from the measured ones, but small ones can be far off, and in four salts with nearly degenerate d orbitals Fe's Mössbauer splittings were mostly 1.6 to 3 times too large."}, "notes": ["The gradients are for atoms at rest. Vzz is the tensor's principal value of largest size. A coupling is the size of eQVzz/h, for the isotope's tabulated quadrupole moment Q (Stone, IAEA, INDC(NDS)-0833, 2021). A site's number counts its element's sites in the structure's order.", "The gradients are those of the magnetic state, whose order, uneven filling of the orbitals or slight distortion can give a site a gradient or an asymmetry that the structure's symmetry forbids. Where it makes a site's atoms differ, the largest is given. An NQR line leaves out the hyperfine field of that order, which would split it.", "The remaining notes are on the crystal's structure and ground state.", "r²SCAN can choose the wrong magnetic order, or give one to a crystal that really has none."], "caution": "Some of these results are doubtful; see the notes after them.", "values": {"sites": {"Cu": {"Vzz_1e21_V_per_m2": -0.074, "asymmetry": 0.0, "Vzz_axis": "along c (towards a neighbouring Se)", "isotope": "63Cu", "quadrupole_coupling_size_MHz": 0.396, "highest_NQR_line_MHz": 0.198}, "Al1": {"Vzz_1e21_V_per_m2": 0.021, "asymmetry": 0.0, "isotope": "27Al", "quadrupole_coupling_size_MHz": 0.074, "highest_NQR_line_MHz": 0.022}, "Al2": {"Vzz_1e21_V_per_m2": 0.26, "asymmetry": 0.0, "isotope": "27Al", "quadrupole_coupling_size_MHz": 0.936, "highest_NQR_line_MHz": 0.281}, "Cr": {"Vzz_1e21_V_per_m2": -0.63, "asymmetry": 0.98, "isotope": "53Cr", "quadrupole_coupling_size_MHz": 2.3, "highest_NQR_line_MHz": 1.32}, "Se1": {"Vzz_1e21_V_per_m2": 12.4, "asymmetry": 0.0}, "Se2": {"Vzz_1e21_V_per_m2": 2.75, "asymmetry": 0.0}, "Se3": {"Vzz_1e21_V_per_m2": 3.26, "asymmetry": 0.86}, "Se4": {"Vzz_1e21_V_per_m2": 12.2, "asymmetry": 0.12}}}, "structure": {"cell": {"a": 7.423, "c": 18.18}, "sites": [["Cu", "3a", 0, 0, 0], ["Al", "3a", 0, 0, 0.2502], ["Al", "3a", 0, 0, 0.6331], ["Cr", "9b", 0.1715, 0.8285, 0.4578], ["Se", "3a", 0, 0, 0.383], ["Se", "3a", 0, 0, 0.8677], ["Se", "9b", 0.1576, 0.8424, 0.7124], ["Se", "9b", 0.178, 0.822, 0.2069]], "relaxed_in": "r²SCAN", "starting_structure": "a calculated one, made by putting other elements into a structure from the Materials Project or the Crystallography Open Database and relaxing it with the learned potential PET-OMat"}, "ground_state": {"method": "r²SCAN", "program": "dft", "energy_above_hull_meV_per_atom": 7, "magnetic_order": "antiferromagnetic"}, "notes_on_the_results": {"notes": ["By Löwdin's projections, Cu's d orbitals hold 9.79 electrons, and dxy + dx²−y² − (dxz + dyz)/2 − dz² is 0.00, with z along the axis of Vzz. These counts move charge from anions to cations, so they compare only between sites with like neighbours, and to about 0.03 electron. A positive imbalance makes Vzz more positive, but uneven p orbitals, which aren't counted, often outweigh it.", "Where the asymmetry is near 1, Vzz's sign and axis say little.", "The remaining notes are on the crystal's structure and ground state.", "Without a U, the gap in r²SCAN of a compound with moments on an open d shell can be several times too narrow."]}, "run_times": {"this_property": ["r²SCAN single point with electric field gradients (28 atoms, 64 k-points, spin-polarised): 44 s on 16 vCPUs (AMD EPYC).", "r²SCAN single point (28 atoms, 64 k-points, spin-polarised): 59 s on 16 vCPUs (AMD EPYC).", "Together these used 27 vCPU-minutes."]}}